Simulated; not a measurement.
{"formula": "Ba2InZrO6", "space_group": "P4/mmm", "property": "optical response and colour of a metal", "method": {"name": "r²SCAN", "program": "dft", "known_error": "In our tests on 21 metals, its reflectance near 633 nm missed the measured one by 4 percentage points in the median, but by 19 to 28 in copper, TiN and AuAl₂, and in an earlier test by 38 in VN."}, "notes": ["The spectrum is that of independent particles, without local fields or spin–orbit coupling. The free electrons' damping isn't calculated, but taken as 0.1 eV. The transitions between bands are smeared by 0.1 eV, and their lifetimes, which would smooth peaks and dips, are left out.", "A reflectance is a flat surface's at normal incidence, and the colour is that of its mirror reflection in daylight. They and ε are means over polarisations. The film is free-standing and has that mean ε, and the sunlight is AM1.5G. The sphere is far smaller than the wavelength, and a value for a range is a mean over photon energy. The dip is the lowest clear local minimum from 390 to 750 nm, and its place is only rough.", "These are the figures of the magnetic order that is given, and can change much with that order. The plasma energy and colour can be far off if the moments are false.", "The lowest plasmon is taken as the first energy at which ε₁ rises through zero with an ε₂ under 2, or under 5 if that zero is sharp. The strongest peak of energy loss can lie far higher.", "The remaining notes are on the crystal's structure and ground state.", "r²SCAN can give a metal moments that are too large, or that the real one lacks, and can choose the wrong order."], "caution": "The crystal's structure or ground state is in some doubt; see the notes after the results.", "structure": {"cell": {"a": 4.219, "c": 8.438}, "sites": [["Ba", "2g", 0, 0, 0.2433], ["In", "1c", 0.5, 0.5, 0], ["Zr", "1d", 0.5, 0.5, 0.5], ["O", "2e", 0, 0.5, 0.5], ["O", "2f", 0, 0.5, 0], ["O", "2h", 0.5, 0.5, 0.2552]], "relaxed_in": "r²SCAN", "starting_structure": "a calculated one from the Alexandria database"}, "values": {"unscreened_plasma_energy_of_free_electrons_eV": 1.94, "least_unscreened_plasma_energy_over_polarisations_eV": 1.85, "polarisation_of_plasmon_and_onset": "along c", "lowest_plasmon_eV": 1.55, "interband_onset_eV": null, "width_of_clear_window_above_plasmon_eV": 3.86, "reflectance_percent": {"450 nm": 8, "550 nm": 5, "633 nm": 2, "650 nm": 1}, "permittivity_at_633_nm": {"ε1": 1.7, "ε2": 0.16}, "dip_in_reflectance": {"wavelength_nm": 680, "reflectance_percent": 1}, "interband_ε2": {"0.5 eV": 8.5, "0.75 eV": 4.3, "1 eV": 2.6, "1.25 eV": 2.2, "1.5 eV": 1.0, "2 eV": 0.09, "3 eV": 0.06, "5 eV": 0.53}, "colour_CIELAB": {"L*": 26, "a*": -7, "b*": -12, "C*": 14}, "sunlight_absorbed_by_an_opaque_piece_percent": 77, "daylight_through_a_10_nm_film_percent": 98, "width_of_hyperbolic_range_eV": 0.0, "absorption_of_a_small_sphere_in_water_um2_per_um3": {"400 to 700 nm": 1.0, "700 to 1350 nm": 22}, "mean_interband_ε2_from_800_to_2500_nm": 3.2}, "ground_state": {"method": "r²SCAN", "program": "dft", "energy_above_hull_meV_per_atom": 68, "magnetic_order": "ferromagnetic"}, "notes_on_the_results": {"notes": ["The free electrons' plasma energy is 1.94 eV (1.8 across c and 2.1 along c). The plasmon is given for light polarised along c, where the crystal conducts best. With the transitions between bands, the lowest plasmon lies at 1.55 eV, where that polarisation's ε₁ rises through zero and ε₂, with the free electrons' part, is 0.62. By axis, the lowest plasmons are: 1.56 eV across c and 1.55 eV along c.", "Up to 8 eV, the mean ε₂ of the transitions between bands has a local peak of 5.1 at 6.5 eV. For light polarised along c, the ε₂ of the transitions between bands is already over 1 at 0.3 eV, the lowest energy that is looked at, so no onset is given. But it falls under 1 higher up. Counting only energies below 5 eV, it stays there longest from 1.36 eV, and that stretch ends at 5.41 eV. It stays under 1 from the plasmon up to 5.41 eV, which is a clear window of 3.86 eV.", "Between 0.5 and 5 eV, a small sphere of it in water absorbs with its most prominent peak at 1.05 eV, where its cross-section for each volume is 35 μm² per μm³ and ε is −3.4 + 2.2i for the polarisation that absorbs most. The sphere's plasmon needs ε₁ near −3.5 and a small ε₂.", "The remaining notes are on the crystal's structure and ground state.", "The crystal's carriers and moments are those of holes in its anions' p bands. A functional without exact exchange spreads such holes too far, and so can a hybrid on the same symmetric structure. A real crystal would probably trap them, on single anions or in bonds between two, and not be a magnetic metal."]}, "run_times": {"this_property": ["r²SCAN single point with independent-particle optics (10 atoms, 576 k-points, 103 bands, k·p interpolation between the k-points, spin-polarised): 3.6 min on 4 vCPUs (Intel Xeon)."]}}